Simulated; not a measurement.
{"formula": "SrIrSi3", "space_group": "I4mm", "property": "orbital make-up of the electronic states", "method": {"name": "r²SCAN, with Löwdin's projections of the states", "program": "our DFT code", "known_error": "In our tests on 61 crystals, our DFT code and VASP agreed within 0.05 eV on a centre and 1 point on a share nine times in ten, but another choice of orbitals often changes a share by 10 to 60% of itself, and typically moves a centre by 0.1 eV, or by 0.3 for an early metal's d and 0.7 for a metal's p."}, "notes": ["Our DFT code projects the states on free atoms' orbitals, made orthogonal by Löwdin's method, and our own script averages over energy, so counts and shares are approximate.", "A shell's centre is the mean energy of the middle 80% of its filled states, over all its element's atoms, and its marks are the means around their 10% and 90% points. Its count includes its share of the bonds, so a formally empty shell has one too.", "Energies are from the Fermi level, and states are counted down to −12 eV, or −17 for Si 3p. A shell may have gaps between its marks, so its centre is a mean and needn't be a level. Weight in a distant band can pull a mark far out, and the centre too.", "Densities of states are of both spins, and are converged to about 5%, except beside narrow peaks and in dips. Those at the Fermi level are averaged over about 0.1 eV, so beside a steep edge they take in its tail.", "The rest of the states lies in shells that aren't named, such as most elements' outer s, or in no orbital, as between the atoms. Most metals' empty p shells aren't projected on, so their neighbours' counts and shares take in part of that weight.", "The empty d shell of Sr is projected on for the shares, and not for the counts.", "The d shell of Sr is wide enough to take in part of the neighbours' states, so its weight at the Fermi level can be too high.", "These states are calculated without spin–orbit coupling, which would split Ir 5d."], "values": {"filled_shells": {"Ir 5d": {"electrons_per_atom": 8.2, "centre_eV": -3.39, "lower_mark_eV": -5.6, "upper_mark_eV": -1.4}, "Si 3p": {"electrons_per_atom": 2.9, "centre_eV": -3.6, "lower_mark_eV": -8.1, "upper_mark_eV": -0.7}}, "states_at_the_fermi_level_per_eV_per_atom": 0.35, "mean_states_per_eV_per_atom_in_ranges_from_the_fermi_level": {"−1.5 to 0 eV": 0.46, "−0.3 to 0 eV": 0.38, "0 to 0.3 eV": 0.3, "0 to 1.5 eV": 0.27}, "shares_at_the_fermi_level_percent": {"Si 3p": 47, "Ir 5d": 21, "Sr 4d": 14, "the rest": 19}, "states_at_the_fermi_level_per_eV_per_atom_of_its_element": {"Sr 4d": 0.24, "Ir 5d": 0.36, "Si 3p": 0.27}}, "structure": {"cell": {"a": 4.285, "c": 9.929}, "sites": [["Sr", "2a", 0, 0, 0], ["Ir", "2a", 0, 0, 0.3511], ["Si", "2a", 0, 0, 0.5924], ["Si", "4b", 0, 0.5, 0.2435]], "relaxed_in": "r²SCAN", "starting_structure": "a calculated one, made by putting other elements into a structure from the Materials Project or the Crystallography Open Database and relaxing it with the learned potential PET-OMat"}, "ground_state": {"method": "r²SCAN", "program": "our DFT code", "energy_above_hull_meV_per_atom": 0, "magnetic_order": "none"}, "notes_on_the_results": {"notes": ["Within 1.5 eV of the Fermi level the density of states, per eV and atom and averaged over about 0.1 eV, is highest (0.53) at −0.80 eV. Within 1.5 eV of the Fermi level it is lowest (0.24) at the upper end of that range."]}, "run_times": {"this_property": ["Our DFT code, r²SCAN single point with density of states, 2 runs (5 atoms, 9×9×9 k-mesh, 17×17×17 k-mesh for the density of states): 34 to 42 s each on 4 vCPUs (AMD EPYC).", "Of these, the runs added for the analysis of the shells (methods run: r²SCAN) used 2.3 vCPU-minutes.", "Of these, the runs added for the analysis of the Fermi level (methods run: r²SCAN) used 2.8 vCPU-minutes.", "A calculation may also rest on runs that weren't added for it."]}}